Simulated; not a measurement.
{"material": "Ge/Al₀.₇₅Ga₀.₂₅As on GaAs₀.₅P₀.₅(110)", "family": "junctions between semiconductors of different families", "design": {"substrate": "GaAs0.5P0.5", "face": "110", "first": "Ge", "second": "Al0.75Ga0.25As"}, "junction": "Ge/Al₀.₇₅Ga₀.₂₅As on GaAs₀.₅P₀.₅(110)", "substrate": "GaAs0.5P0.5", "face": "110", "method": "VASP. Each layer is strained to the substrate's lattice and relaxed in r²SCAN+rVV10. Its band edges are HSE06's, plus the shift that spin–orbit coupling gives the valence edge in r²SCAN. A superlattice of the two, relaxed in r²SCAN, lines them up. An alloy's conduction edge is the centre of its lowest unfolded valley. Its valence edge comes from the centre of its cell's three top levels, split again by the standard three-band formula, with its parents' calculated splitting under this strain and the cell's own strength of spin–orbit coupling.", "check_against_measurements": {"summary": "Against 14 measured junctions between families, the barrier for holes missed by 0.38 eV on average and by up to 0.75. Ten have germanium or its tin alloy as one side, six of them from one laboratory, and all ten steps came out too large in size. Only two join a III–V to a II–VI, and both came out about 0.2 eV too small. The other two, with silicon and copper chloride, came out 0.6 eV too small, and silicon-rich layers were left out of these rules after that was seen. Ten were measured on (001), where the offset depends on the interface's make-up, and all were calculated on (110). Barriers for electrons missed by 0.34 on average, their changes were no better than predicting none, and the gaps weren't scored.", "properties": {"barrier for holes": {"bar": "missed, with values 0.38 eV off on average against a bar of 0.34, though its error in a change is 0.17 where predicting no change has 0.49", "least_change_taken_as_resolved": "0.65 eV"}}, "failed": {"barrier for electrons": "an error in a change of 0.34 eV, against a bar of 0.17 and 0.33 for predicting no change"}}, "limits": "The atoms are at rest and the interfaces abrupt. Each layer is taken as coherent and uniform, whether or not it could be grown so. This method's gaps are mostly too small, by up to about 0.3 eV in cubic III–V compounds, 0.5 in cubic II–VI ones and 0.9 in ZnO, so it can close a narrow gap that is really open. Real interfaces between families mix and dope each other, which is left out. Against the centre of the top levels in cells of 256 atoms, in r²SCAN without spin–orbit coupling, an alloy's valence edge was mostly within 0.04 eV, but up to 0.12 too low in alloys of very unlike anions, whose highest, partly localised level lay up to 0.18 above it. The small cell also mixes the valleys, so the conduction edge can lie 0.3 eV above the cell's lowest level, and is then uncertain by about 0.1.", "definition": "A barrier is the step in energy that a carrier meets in passing from the first layer into the second, as the mean of the superlattice's two interfaces. For electrons it is the second layer's conduction edge less the first's, and for holes the first layer's valence edge less the second's.", "barriers_eV": {"HSE06": {"electrons": 0.0, "holes": 1.097}, "HSE06 with spin–orbit coupling": {"electrons": 0.0, "holes": 1.109}}, "alignment_as_calculated": "of type I, with both carriers in the first layer, though its smaller barrier is near enough to zero for the method's error to change the type", "first_layer": {"material": "Ge", "cell": "four atoms", "unstrained_a_by_Vegards_law_A": 5.65, "mean_strain_in_plane_percent": -1.89, "strain_along_growth_axis_percent": 0.93, "mean_tensile_stress_in_plane_GPa": -3.6, "mean_bond_lengths_A": {"Ge–Ge": 2.423}, "band_gap_eV": {"HSE06": 0.641, "HSE06 with spin–orbit coupling": 0.556}, "HSE06_valleys_above_conduction_edge_eV": {"L": [0.35, 0.35, -0.0, -0.0], "Δ": [0.32, 0.32, 0.11], "X": [0.51, 0.51, 0.15], "Γ": [0.41]}, "r2SCAN_splitting_of_top_two_valence_bands_eV": 0.12, "structure_before_relaxing": {"cell_A": [[3.919, 0.0, 0.0], [0.0, 5.543, 0.0], [0.0, 0.0, 4.041]], "symbols": ["Ge", "Ge", "Ge", "Ge"], "positions_A": [[0.0, 0.0, 1.01], [0.0, 1.386, 3.031], [1.96, 2.772, 3.031], [1.96, 4.157, 1.01]]}, "structure_after_relaxing": {"cell_A": [[3.919, 0.0, 0.0], [0.0, 5.543, 0.0], [0.0, 0.0, 4.032]], "symbols": ["Ge", "Ge", "Ge", "Ge"], "positions_A": [[0.0, 0.011, 1.008], [-0.0, 1.375, 3.024], [1.96, 2.783, 3.024], [1.96, 4.146, 1.008]]}}, "second_layer": {"material": "Al0.75Ga0.25As", "cell": "one special quasirandom structure of 32 atoms", "unstrained_a_by_Vegards_law_A": 5.662, "mean_strain_in_plane_percent": -2.1, "strain_along_growth_axis_percent": 1.35, "mean_tensile_stress_in_plane_GPa": -3.6, "mean_bond_lengths_A": {"Al–As": 2.428, "Ga–As": 2.43}, "band_gap_eV": {"HSE06": 1.738, "HSE06 with spin–orbit coupling": 1.666}, "HSE06_valleys_above_conduction_edge_eV": {"X": [0.19, 0.2, 0.0], "Δ": [0.31, 0.31, 0.13], "L": [0.99, 1.0, 0.63, 0.63], "Γ": [0.8]}, "splitting_of_top_two_valence_bands_from_its_parents_under_this_strain_eV": 0.136, "small_cells_own_highest_level_above_the_valence_edge_eV": 0.0, "structure_before_relaxing": {"cell_A": [[7.839, 0.0, 0.0], [0.0, 11.086, 0.0], [0.0, 0.0, 8.11]], "symbols": ["Al", "As", "Al", "As", "Al", "As", "Al", "As", "Al", "As", "Al", "As", "Ga", "As", "Ga", "As", "Al", "As", "Al", "As", "Ga", "As", "Al", "As", "Al", "As", "Al", "As", "Ga", "As", "Al", "As"], "positions_A": [[0.0, 0.0, 1.014], [0.0, 1.386, 3.041], [1.96, 2.772, 3.041], [1.96, 4.157, 1.014], [0.0, 0.0, 5.069], [0.0, 1.386, 7.096], [1.96, 2.772, 7.096], [1.96, 4.157, 5.069], [0.0, 5.543, 1.014], [0.0, 6.929, 3.041], [1.96, 8.314, 3.041], [1.96, 9.7, 1.014], [0.0, 5.543, 5.069], [0.0, 6.929, 7.096], [1.96, 8.314, 7.096], [1.96, 9.7, 5.069], [3.919, 0.0, 1.014], [3.919, 1.386, 3.041], [5.879, 2.772, 3.041], [5.879, 4.157, 1.014], [3.919, 0.0, 5.069], [3.919, 1.386, 7.096], [5.879, 2.772, 7.096], [5.879, 4.157, 5.069], [3.919, 5.543, 1.014], [3.919, 6.929, 3.041], [5.879, 8.314, 3.041], [5.879, 9.7, 1.014], [3.919, 5.543, 5.069], [3.919, 6.929, 7.096], [5.879, 8.314, 7.096], [5.879, 9.7, 5.069]]}, "structure_after_relaxing": {"cell_A": [[7.839, 0.0, 0.0], [0.0, 11.086, 0.0], [0.0, 0.0, 8.115]], "symbols": ["Al", "As", "Al", "As", "Al", "As", "Al", "As", "Al", "As", "Al", "As", "Ga", "As", "Ga", "As", "Al", "As", "Al", "As", "Ga", "As", "Al", "As", "Al", "As", "Al", "As", "Ga", "As", "Al", "As"], "positions_A": [[0.0, 0.014, 1.013], [0.001, 1.37, 3.043], [1.96, 2.787, 3.043], [1.961, 4.14, 1.015], [-0.001, 0.021, 5.074], [-0.0, 1.372, 7.101], [1.96, 2.788, 7.101], [1.96, 4.139, 5.072], [0.002, 5.558, 1.016], [0.0, 6.916, 3.045], [1.962, 8.327, 3.046], [1.96, 9.683, 1.015], [0.002, 5.559, 5.073], [-0.004, 6.915, 7.1], [1.962, 8.325, 7.096], [1.955, 9.686, 5.072], [3.92, 0.012, 1.012], [3.919, 1.371, 3.043], [5.88, 2.788, 3.043], [5.878, 4.142, 1.013], [3.918, 0.012, 5.074], [3.919, 1.373, 7.1], [5.879, 2.788, 7.1], [5.879, 4.14, 5.072], [3.918, 5.558, 1.016], [3.92, 6.914, 3.043], [5.878, 8.329, 3.046], [5.88, 9.681, 1.014], [3.918, 5.559, 5.072], [3.924, 6.914, 7.101], [5.878, 8.335, 7.096], [5.883, 9.686, 5.071]]}}, "superlattice_before_relaxing": {"cell_A": [[7.839, 0.0, 0.0], [0.0, 11.086, 0.0], [0.0, 0.0, 32.359]], "symbols": ["Ge", "Ge", "Ge", "Ge", "Ge", "Ge", "Ge", "Ge", "Ge", "Ge", "Ge", "Ge", "Ge", "Ge", "Ge", "Ge", "Ge", "Ge", "Ge", "Ge", "Ge", "Ge", "Ge", "Ge", "Ge", "Ge", "Ge", "Ge", "Ge", "Ge", "Ge", "Ge", "Ge", "Ge", "Ge", "Ge", "Ge", "Ge", "Ge", "Ge", "Ge", "Ge", "Ge", "Ge", "Ge", "Ge", "Ge", "Ge", "Ge", "Ge", "Ge", "Ge", "Ge", "Ge", "Ge", "Ge", "Ge", "Ge", "Ge", "Ge", "Ge", "Ge", "Ge", "Ge", "Al", "As", "Al", "As", "Al", "As", "Al", "As", "Al", "As", "Al", "As", "Ga", "As", "Ga", "As", "Al", "As", "Al", "As", "Ga", "As", "Al", "As", "Al", "As", "Al", "As", "Ga", "As", "Al", "As", "Al", "As", "Al", "As", "Al", "As", "Al", "As", "Al", "As", "Al", "As", "Ga", "As", "Ga", "As", "Al", "As", "Al", "As", "Ga", "As", "Al", "As", "Al", "As", "Al", "As", "Ga", "As", "Al", "As"], "positions_A": [[7.839, 0.011, 1.008], [7.839, 1.375, 3.024], [1.96, 2.783, 3.024], [1.96, 4.146, 1.008], [7.839, 0.011, 5.04], [7.839, 1.375, 7.056], [1.96, 2.783, 7.056], [1.96, 4.146, 5.04], [7.839, 0.011, 9.072], [7.839, 1.375, 11.089], [1.96, 2.783, 11.089], [1.96, 4.146, 9.072], [7.839, 0.011, 13.105], [7.839, 1.375, 15.121], [1.96, 2.783, 15.121], [1.96, 4.146, 13.105], [7.839, 5.554, 1.008], [7.839, 6.918, 3.024], [1.96, 8.326, 3.024], [1.96, 9.689, 1.008], [7.839, 5.554, 5.04], [7.839, 6.918, 7.056], [1.96, 8.326, 7.056], [1.96, 9.689, 5.04], [7.839, 5.554, 9.072], [7.839, 6.918, 11.089], [1.96, 8.326, 11.089], [1.96, 9.689, 9.072], [7.839, 5.554, 13.105], [7.839, 6.918, 15.121], [1.96, 8.326, 15.121], [1.96, 9.689, 13.105], [3.919, 0.011, 1.008], [3.919, 1.375, 3.024], [5.879, 2.783, 3.024], [5.879, 4.146, 1.008], [3.919, 0.011, 5.04], [3.919, 1.375, 7.056], [5.879, 2.783, 7.056], [5.879, 4.146, 5.04], [3.919, 0.011, 9.072], [3.919, 1.375, 11.089], [5.879, 2.783, 11.089], [5.879, 4.146, 9.072], [3.919, 0.011, 13.105], [3.919, 1.375, 15.121], [5.879, 2.783, 15.121], [5.879, 4.146, 13.105], [3.919, 5.554, 1.008], [3.919, 6.918, 3.024], [5.879, 8.326, 3.024], [5.879, 9.689, 1.008], [3.919, 5.554, 5.04], [3.919, 6.918, 7.056], [5.879, 8.326, 7.056], [5.879, 9.689, 5.04], [3.919, 5.554, 9.072], [3.919, 6.918, 11.089], [5.879, 8.326, 11.089], [5.879, 9.689, 9.072], [3.919, 5.554, 13.105], [3.919, 6.918, 15.121], [5.879, 8.326, 15.121], [5.879, 9.689, 13.105], [0.0, 0.014, 17.141], [0.001, 1.37, 19.172], [1.96, 2.787, 19.172], [1.961, 4.14, 17.143], [7.838, 0.021, 21.203], [7.839, 1.372, 23.23], [1.96, 2.788, 23.23], [1.96, 4.139, 21.201], [0.002, 5.558, 17.145], [0.0, 6.916, 19.173], [1.962, 8.327, 19.175], [1.96, 9.683, 17.143], [0.002, 5.559, 21.201], [7.835, 6.915, 23.229], [1.962, 8.325, 23.225], [1.955, 9.686, 21.201], [3.92, 0.012, 17.141], [3.919, 1.371, 19.172], [5.88, 2.788, 19.172], [5.878, 4.142, 17.142], [3.918, 0.012, 21.202], [3.919, 1.373, 23.229], [5.879, 2.788, 23.229], [5.879, 4.14, 21.201], [3.918, 5.558, 17.144], [3.92, 6.914, 19.172], [5.878, 8.329, 19.175], [5.88, 9.681, 17.143], [3.918, 5.559, 21.201], [3.924, 6.914, 23.23], [5.878, 8.335, 23.225], [5.883, 9.686, 21.199], [0.0, 0.014, 25.256], [0.001, 1.37, 27.287], [1.96, 2.787, 27.287], [1.961, 4.14, 25.259], [7.838, 0.021, 29.318], [7.839, 1.372, 31.345], [1.96, 2.788, 31.345], [1.96, 4.139, 29.316], [0.002, 5.558, 25.26], [0.0, 6.916, 27.288], [1.962, 8.327, 27.29], [1.96, 9.683, 25.258], [0.002, 5.559, 29.317], [7.835, 6.915, 31.344], [1.962, 8.325, 31.34], [1.955, 9.686, 29.316], [3.92, 0.012, 25.256], [3.919, 1.371, 27.287], [5.88, 2.788, 27.287], [5.878, 4.142, 25.257], [3.918, 0.012, 29.318], [3.919, 1.373, 31.344], [5.879, 2.788, 31.344], [5.879, 4.14, 29.316], [3.918, 5.558, 25.259], [3.92, 6.914, 27.287], [5.878, 8.329, 27.29], [5.88, 9.681, 25.258], [3.918, 5.559, 29.316], [3.924, 6.914, 31.345], [5.878, 8.335, 31.34], [5.883, 9.686, 29.314]]}, "superlattice_after_relaxing": {"cell_A": [[7.839, 0.0, 0.0], [0.0, 11.086, 0.0], [0.0, 0.0, 32.359]], "symbols": ["Ge", "Ge", "Ge", "Ge", "Ge", "Ge", "Ge", "Ge", "Ge", "Ge", "Ge", "Ge", "Ge", "Ge", "Ge", "Ge", "Ge", "Ge", "Ge", "Ge", "Ge", "Ge", "Ge", "Ge", "Ge", "Ge", "Ge", "Ge", "Ge", "Ge", "Ge", "Ge", "Ge", "Ge", "Ge", "Ge", "Ge", "Ge", "Ge", "Ge", "Ge", "Ge", "Ge", "Ge", "Ge", "Ge", "Ge", "Ge", "Ge", "Ge", "Ge", "Ge", "Ge", "Ge", "Ge", "Ge", "Ge", "Ge", "Ge", "Ge", "Ge", "Ge", "Ge", "Ge", "Al", "As", "Al", "As", "Al", "As", "Al", "As", "Al", "As", "Al", "As", "Ga", "As", "Ga", "As", "Al", "As", "Al", "As", "Ga", "As", "Al", "As", "Al", "As", "Al", "As", "Ga", "As", "Al", "As", "Al", "As", "Al", "As", "Al", "As", "Al", "As", "Al", "As", "Al", "As", "Ga", "As", "Ga", "As", "Al", "As", "Al", "As", "Ga", "As", "Al", "As", "Al", "As", "Al", "As", "Ga", "As", "Al", "As"], "positions_A": [[7.835, 0.035, 1.048], [7.84, 1.478, 3.014], [1.96, 2.888, 3.028], [1.961, 4.172, 0.969], [7.839, 0.104, 5.029], [7.839, 1.467, 7.048], [1.96, 2.875, 7.063], [1.96, 4.238, 5.047], [7.839, 0.103, 9.065], [7.839, 1.466, 11.08], [1.96, 2.875, 11.099], [1.96, 4.238, 9.08], [7.839, 0.115, 13.098], [7.839, 1.397, 15.159], [1.96, 2.803, 15.075], [1.96, 4.25, 13.113], [7.84, 5.579, 1.041], [7.837, 7.019, 3.011], [1.96, 8.424, 3.029], [1.961, 9.72, 0.976], [7.838, 5.646, 5.027], [7.839, 7.009, 7.047], [1.96, 8.417, 7.061], [1.96, 9.781, 5.045], [7.839, 5.647, 9.065], [7.839, 7.009, 11.081], [1.96, 8.417, 11.098], [1.96, 9.78, 9.079], [7.839, 5.658, 13.1], [7.839, 6.941, 15.162], [1.96, 8.348, 15.077], [1.96, 9.793, 13.113], [3.924, 0.037, 1.042], [3.918, 1.478, 3.012], [5.879, 2.886, 3.025], [5.878, 4.174, 0.967], [3.919, 0.104, 5.028], [3.919, 1.466, 7.048], [5.879, 2.875, 7.062], [5.879, 4.236, 5.046], [3.919, 0.103, 9.065], [3.92, 1.466, 11.081], [5.879, 2.875, 11.098], [5.879, 4.238, 9.079], [3.92, 0.115, 13.1], [3.92, 1.397, 15.161], [5.88, 2.803, 15.075], [5.879, 4.25, 13.113], [3.918, 5.58, 1.044], [3.921, 7.02, 3.012], [5.879, 8.43, 3.03], [5.879, 9.71, 0.969], [3.92, 5.645, 5.028], [3.92, 7.009, 7.047], [5.879, 8.418, 7.063], [5.879, 9.781, 5.048], [3.92, 5.647, 9.065], [3.92, 7.009, 11.081], [5.879, 8.417, 11.099], [5.879, 9.781, 9.08], [3.92, 5.658, 13.1], [3.92, 6.942, 15.161], [5.88, 8.347, 15.076], [5.879, 9.793, 13.113], [0.0, -0.031, 17.148], [0.001, 1.281, 19.203], [1.96, 2.691, 19.179], [1.96, 4.085, 17.167], [7.838, -0.067, 21.223], [7.839, 1.288, 23.241], [1.959, 2.701, 23.227], [1.96, 4.053, 21.201], [0.0, 5.511, 17.151], [0.0, 6.826, 19.204], [1.962, 8.231, 19.186], [1.96, 9.627, 17.171], [0.001, 5.471, 21.222], [7.834, 6.831, 23.242], [1.961, 8.238, 23.225], [1.955, 9.601, 21.203], [3.92, -0.033, 17.15], [3.919, 1.282, 19.203], [5.88, 2.69, 19.18], [5.879, 4.085, 17.168], [3.918, -0.076, 21.223], [3.92, 1.29, 23.241], [5.879, 2.701, 23.227], [5.879, 4.054, 21.202], [3.92, 5.511, 17.149], [3.92, 6.824, 19.202], [5.878, 8.232, 19.183], [5.88, 9.627, 17.169], [3.918, 5.471, 21.222], [3.924, 6.83, 23.242], [5.878, 8.249, 23.223], [5.883, 9.6, 21.2], [0.0, -0.072, 25.261], [0.001, 1.286, 27.288], [1.959, 2.7, 27.267], [1.96, 4.057, 25.248], [7.839, -0.077, 29.309], [7.838, 1.319, 31.317], [1.958, 2.744, 31.341], [1.959, 4.05, 29.286], [0.001, 5.471, 25.264], [0.0, 6.833, 27.287], [1.961, 8.241, 27.276], [1.96, 9.6, 25.252], [0.003, 5.468, 29.311], [7.844, 6.87, 31.316], [1.962, 8.305, 31.367], [1.955, 9.595, 29.293], [3.919, -0.074, 25.26], [3.919, 1.289, 27.284], [5.88, 2.701, 27.268], [5.878, 4.058, 25.247], [3.916, -0.082, 29.308], [3.92, 1.323, 31.312], [5.88, 2.746, 31.339], [5.879, 4.054, 29.286], [3.918, 5.471, 25.264], [3.919, 6.831, 27.286], [5.878, 8.241, 27.271], [5.879, 9.599, 25.249], [3.916, 5.467, 29.311], [3.915, 6.868, 31.317], [5.878, 8.287, 31.337], [5.882, 9.597, 29.286]]}, "run_times": ["r²SCAN+rVV10 relaxation of a strained layer in VASP, 2 runs (4 to 32 atoms): 155 to 814 s each on 16 vCPUs (AMD EPYC).", "r²SCAN and HSE06 levels of a strained layer in VASP, 2 runs (4 to 32 atoms): 326 to 907 s each on 16 vCPUs (AMD EPYC).", "r²SCAN levels of a strained layer, without and with spin–orbit coupling, in VASP, 2 runs (4 to 32 atoms): 53 to 379 s each on 16 vCPUs (AMD EPYC, Intel Xeon).", "r²SCAN relaxation of the superlattice in VASP (128 atoms): 1,718 s on 60 vCPUs (AMD EPYC)."]}